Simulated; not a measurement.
{"formula": "Ni(H2PO4)2·2H2O", "space_group": "P2_1/c", "property": "lattice thermal conductivity", "of": {"temperature_K": 300}, "method": {"name": "the phonons' Boltzmann equation with three-phonon, four-phonon and isotope scattering but none by spins, and wave-like tunnelling between branches, on forces from r²SCAN+U+rVV10", "program": "The DFT code, phono3py 4.13 and FourPhonon 1.3, with our own scripts for the force constants", "known_error": "Our test against measurement left out runs that failed such a check."}, "notes": ["The crystal is taken as perfectly ordered, and any mixing of its elements on one kind of site, as in a solid solution, would usually lower the conductivity, and greatly if their masses differ widely.", "The forces are those of the antiferromagnetic state that was calculated, at 0 K. Heat that the spins carry is left out, and so is their scattering of phonons. That scattering would lower the lattice's part, above all where the spins are disordered. In our test at 300 K, MnF₂, MnO and MnTe, and NiO and Fe₂O₃ with a U, came out at 0.7 to 1.4 times their measured conductivities, but Cr₂O₃ at 3.4 times.", "An element's sites are numbered in the order in which the structure lists them.", "Wavevectors q are in the reciprocal axes of the conventional cell.", "The remaining notes are on the crystal's structure and ground state.", "In our tests on oxides of divalent Mn or Ni, the gap in r²SCAN with a U was mostly too narrow, by up to 1.8 eV.", "r²SCAN+U+rVV10 can choose the wrong magnetic order, or give one to a crystal that really has none."], "caution": "Some of these results are doubtful; see the notes after them.", "values": {"conductivity_W_per_m_K": null}, "structure": {"cell": {"a": 5.211, "b": 9.792, "c": 8.569, "beta": 124.29}, "sites": [["Ni", "2a", 0, 0, 0], ["H", "4e", 0.1199, 0.2209, 0.5095], ["H", "4e", 0.4126, 0.5755, 0.3393], ["H", "4e", 0.4244, 0.0487, 0.7323], ["H", "4e", 0.4641, 0.611, 0.1017], ["P", "4e", 0.0986, 0.7156, 0.8387], ["O", "4e", 0.0127, 0.1678, 0.8578], ["O", "4e", 0.1325, 0.6306, 0.3631], ["O", "4e", 0.1393, 0.1651, 0.6154], ["O", "4e", 0.4167, 0.6431, 0.9777], ["O", "4e", 0.462, 0.0363, 0.2047]], "relaxed_in": "r²SCAN+U+rVV10 (U = 2.4 eV on Ni)", "starting_structure": "a calculated one from the Materials Project"}, "ground_state": {"method": "r²SCAN+U+rVV10", "program": "dft", "energy_above_hull_meV_per_atom": 0, "magnetic_order": "antiferromagnetic"}, "notes_on_the_results": {"notes": ["The conductivity isn't settled, since much of the heat would pass by tunnelling between modes, which this method overestimates in a crystal of weakly bound layers, chains or molecules.", "The solution itself came to 1.94 W/(m K), as a mean over directions. That and the figures below may be far off, and count as no values. The force constants were fitted to the forces in 70 randomly displaced supercells, with Born charges found by perturbation theory with PBEsol+U, on the crystal as relaxed in that, with a U of 6.2 eV on Ni.", "By direction, the solution came to 1.76 W/(m K) along a, 2.04 along b and 2.42 along c, and its principal values are 1.37, 2.04 and 2.42. The lowest lies 3° from the normal to b and c. The lowest isn't settled, since much of it is tunnelling between modes, which this method overestimates across weakly bound layers or chains.", "The heat capacity is 2.35 MJ/(m³ K). In displacements as large as classical thermal motion's, the cubic forces are 16% of the harmonic ones. The strongest bonds set that figure, which says little of a loosely held atom. Over all the modes, most of which carry little heat, the phonons' widths are on average 7.1% of their frequencies, and would be 2.2% without four-phonon scattering. Four-phonon collisions make 35% of the scattering of those that carry the heat.", "Half of the heat is carried by phonons below 58 cm⁻¹, and nine tenths below 239, in a spectrum that reaches 3416 and whose widest gap runs from 1682 to 2773. Half is carried by free paths of over 15 nm, in modes that hold 0.65% of the heat capacity. Half is carried by phonons that are faster than 2.8 km/s, and half by those that live longer than 3.9 ps. These medians follow whichever modes still carry the heat, so more scattering can raise them.", "By frequency, in steps of 50 cm⁻¹ from zero, the shares of the heat are 34, 40, 7, 6, 4, 3 and 2%, with 4% above 350. By branch, counted from the lowest at each wavevector, the first 6 carry 26, 29, 13, 3, 1 and 1%, and the other 120 together 27%.", "These are the 8 modes with the largest shares of the heat on this mesh of 105 wavevectors, each with its number of equivalent wavevectors, its frequency, speed and lifetime, and their joint share: branch 2 at q = (1/7, 1/3, −1/5), ×4, 54 cm⁻¹, 3.5 km/s, 7.1 ps, 4.8%; branch 2 at q = (0, 1/3, 0), ×2, 46 cm⁻¹, 3.8 km/s, 8.3 ps, 4.6%; branch 3 at q = (0, 0, 1/5), ×2, 58 cm⁻¹, 5.9 km/s, 4.6 ps, 4.3%; branch 1 at q = (1/7, 0, −1/5), ×2, 33 cm⁻¹, 3.2 km/s, 15 ps, 4.2%; branch 1 at q = (0, 1/3, 0), ×2, 39 cm⁻¹, 3.0 km/s, 11 ps, 4.0%; branch 2 at q = (1/7, 0, −1/5), ×2, 34 cm⁻¹, 3.4 km/s, 11 ps, 3.6%; branch 3 at q = (1/7, 0, −1/5), ×2, 59 cm⁻¹, 6.0 km/s, 3.5 ps, 3.4%; branch 2 at q = (0, 1/3, 1/5), ×4, 52 cm⁻¹, 3.1 km/s, 6.3 ps, 3.3%. The modes nearest Γ also stand for the longer waves that the mesh misses, so their shares, and those of the lowest frequencies, depend on the mesh. The four-phonon rates are sampled at random, so the lifetime and share of a mode that is scattered mostly that way can be far off.", "It would be 55% higher without four-phonon scattering, the same with one isotope of each element, and the same by relaxation times, which treat every collision as resisting the flow. Tunnelling between modes gives 33% of it, or 0.64 W/(m K), which is left out of the shares of the heat above. Our own correction for the longest sound waves, which phono3py's mesh samples poorly, gives 15% of the conductivity. In grains of 100 nm, whose walls scatter every phonon, it is 1.74 W/(m K), or 90% as much. That includes 0.64 W/(m K) of tunnelling, which was calculated again with the walls' scattering added to the modes' widths. Of the heat in those grains, tunnelling aside, half is carried below 59 cm⁻¹ and nine tenths below 259, and the lowest three branches carry 62%. Tunnelling isn't calculated again for the mean values without four-phonon scattering and with one isotope of each element, but is held at 0.64 W/(m K).", "By the fitted force constants, the lowest optical mode at Γ is 79 cm⁻¹, with 76% of its kinetic energy on O (32% on O3 and 30% on O4) and 22% on P; and the lowest mode of the waves that double the cell, at q = (0, 1/2, 0), is 54 cm⁻¹, moving the atoms mostly along a, with 62% of its kinetic energy on O (18% on O4 and 15% on O3), 21% on P and 15% on Ni. A mode can be low because its atoms are heavy, so these shares needn't show which atom is held most loosely.", "At 300 K its phonons are strongly damped. Heat then also shifts their frequencies, which is left out, and can change the value by a third or more. The widths and the four-phonon share may be too high, and the conductivity too low, since the crystal has stiff bonds, with phonons up to 3416 cm⁻¹, and where such bonds swing, as in a molecular ion, this method can overstate four-phonon scattering. Hydrogen's zero-point motion is large, and its effect on the force constants is left out. In our test, r²SCAN gave LiH 1.5 times its measured conductivity, and NaH 3 times a pressed pellet's.", "A separate calculation of its harmonic spectrum, by frozen waves, found no imaginary mode at its own wavevectors."]}, "run_times": {"this_property": ["Drawing of randomly displaced supercells: 6 s on 4 vCPUs (AMD EPYC).", "r²SCAN+U+rVV10 single point, 74 runs (spin-polarised): from 13 s (126 atoms, 4 k-points) to 76 s (210 atoms, 6 k-points) on 16 vCPUs (AMD EPYC), summing to 42 min.", "PBEsol+U single point (42 atoms, 36 k-points, spin-polarised): 12 s on 16 vCPUs (AMD EPYC).", "PBEsol+U relaxation, 2 runs (42 atoms, spin-polarised): 28 s (108 k-points, 2 steps) and 34 s (36 k-points, 12 steps) on 16 vCPUs (AMD EPYC).", "PBEsol+U single point with band energies, 2 runs (42 atoms, 108 k-points, spin-polarised): 32 s (bands at 36 k-points) and 41 s (bands at 108 k-points) on 16 vCPUs (AMD EPYC).", "PBEsol+U DFPT permittivity and Born charges with their ground state (42 atoms, 36 k-points, further k-points of its own for the field's response, spin-polarised): 59 s on 16 vCPUs (AMD EPYC).", "phono3py and FourPhonon, phonon Boltzmann transport with three-phonon scattering and randomly sampled four-phonon processes, after a fit of force constants to given forces (42 atoms, 105 three-phonon q-points): 17 min on 16 vCPUs (AMD EPYC).", "Together these used 17 vCPU-hours."]}}